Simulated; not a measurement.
{"formula": "Ba3LaZnWReO12", "space_group": "R3m", "property": "spin–orbit splittings at the band edges", "method": {"name": "r²SCAN with spin–orbit coupling", "program": "dft", "known_error": "In our tests on 11 semiconductors with no atom heavier than tellurium, r²SCAN's split-off energies were typically 5% under the measured ones (in Carrier and Wei, arXiv:cond-mat/0403409), while its gaps are usually too narrow, and its spin splittings have had only one test against measurement (Sakano et al., arXiv:1205.3005)."}, "notes": ["The bands, and so the gap, were made self-consistent with spin–orbit coupling, with no atom moved.", "Coordinates of k are in the reciprocal axes of the conventional cell.", "The remaining notes are on the crystal's structure and ground state.", "The gap in r²SCAN is typically 20 to 30% too narrow, by our tests."], "values": {"r²SCAN_gap_without_the_coupling_eV": 2.62, "r²SCAN_gap_with_the_coupling_eV": 2.55, "valence_top_at": "Γ", "conduction_bottom_at": "near k = (0, 0.5, 0.75)", "valence_spin_splitting_meV": 0, "valence_spin_splitting_coefficient_α_eV_Å": "under 0.05", "conduction_spin_splitting_meV": 4, "conduction_spin_splitting_coefficient_α_eV_Å": 0.07}, "structure": {"cell": {"a": 5.68, "c": 27.595}, "sites": [["Ba", "3a", 0, 0, 0], ["Ba", "3a", 0, 0, 0.1618], ["Ba", "3a", 0, 0, 0.577], ["La", "3a", 0, 0, 0.7503], ["Zn", "3a", 0, 0, 0.8709], ["W", "3a", 0, 0, 0.4453], ["Re", "3a", 0, 0, 0.29], ["O", "9b", 0.1577, 0.8423, 0.3243], ["O", "9b", 0.1659, 0.8341, 0.4877], ["O", "9b", 0.1713, 0.8287, 0.078], ["O", "9b", 0.1766, 0.8234, 0.9131]], "relaxed_in": "r²SCAN", "starting_structure": "a calculated one from the Materials Project"}, "ground_state": {"method": "r²SCAN", "program": "dft", "energy_above_hull_meV_per_atom": 61, "magnetic_order": "none"}, "notes_on_the_results": {"notes": ["Without the coupling, neither edge is a threefold level that lies clear of the other bands, so no split-off energy is given.", "Spins at the valence edge: the band's two branches lie within 1 meV of each other. Near Γ they have no splitting that is linear in k, or one with a coefficient under 0.05 eV Å.", "Spins at the conduction edge: the band's two branches lie 3.7 meV apart. The edge lies 0.057 Å⁻¹ from the zone-boundary point k = (0, 0.5, 1), where time reversal makes them meet, and 1.1 meV lower than the band there. Near that point they part by 2αk, with a linear coefficient α of 0.07 eV Å along [1 0 0], under 0.05 roughly along [1 3 −1], and next to nothing at right angles to both. The spins mix Rashba's pattern with Dresselhaus's. Their component along any one axis makes up at most 63% of their squared length, with each direction of k weighted by its splitting squared. Rashba's pattern makes up 81% of the spins' squared length, with the same weights."]}, "run_times": {"this_property": ["r²SCAN+SOC single point with band energies (19 atoms, 32 k-points, with a search for the band edges over many further k-points): 60 s on 16 vCPUs (Intel Xeon)."]}}